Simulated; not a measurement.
{"formula": "BaRh2O6", "space_group": "P-31m", "property": "plasma frequency and Fermi velocity", "method": {"name": "r²SCAN", "program": "The DFT code and BoltzTraP2 26.3.1", "known_error": "In our tests on 28 metals, its plasma frequencies missed the measured ones by 13% in the median and were mostly too high, most of all in the magnets Fe and FeSn, at 1.7 and 2.6 times the measured."}, "notes": ["BoltzTraP2 interpolated the bands from 280 irreducible k-points. The sums over the Fermi surface are at 300 K, without spin–orbit coupling. The plasma frequency is Drude's, unscreened. All electrons are taken to have one mean free path λ, which isn't calculated. Correlations that make electrons heavier are left out.", "These are the figures of the magnetic order that is given, and can change much with that order.", "The remaining notes are on the crystal's structure and ground state.", "Without a U, r²SCAN can turn an insulating oxide or halide with moments into a metal.", "r²SCAN can give a metal moments that are too large, or that the real one lacks, and can choose the wrong order."], "caution": "Some of these results are doubtful; see the notes after them.", "values": {"plasma_frequency_eV": 0.43, "rms_fermi_velocity_1e5_m_per_s": 1.03, "resistivity_times_mean_free_path_1e-16_ohm_m2": 328, "lowest_plasma_frequency_eV": 0.35, "highest_plasma_frequency_eV": 0.46, "resistivity_times_mean_free_path_along_best_axis_1e-16_ohm_m2": 320, "resistivity_times_mean_free_path_along_worst_axis_1e-16_ohm_m2": 347}, "structure": {"cell": {"a": 5.231, "c": 5.592}, "sites": [["Ba", "1a", 0, 0, 0], ["Rh", "2d", "1/3", "2/3", 0.5], ["O", "6k", 0.3961, 0, 0.3056]], "relaxed_in": "r²SCAN", "starting_structure": "a calculated one from the Alexandria database"}, "ground_state": {"method": "r²SCAN", "program": "dft", "energy_above_hull_meV_per_atom": 38, "magnetic_order": "antiferromagnetic"}, "notes_on_the_results": {"notes": ["The plasma frequency is 0.46 eV in the ab plane and 0.35 along c, with a root mean square of 0.43. On their own k-mesh, these sums have 0.098 states per eV and atom at the Fermi level.", "The resistivity times λ is 320 × 10⁻¹⁶ Ω m² in the ab plane and 347 along c, with a harmonic mean of 328.", "In this method it has few carriers, whose number rests on a slight overlap of the bands, so these figures are only rough.", "The remaining notes are on the crystal's structure and ground state.", "Against the structure on which the magnetic orders were first compared, the lowest one's relaxation shifts atoms by up to 0.07 Å.", "The ground state leaves out spin–orbit coupling, which is strong on Rh, and can change or remove the moments, and with them the order and any gap."]}, "run_times": {"this_property": ["r²SCAN single point with band energies, 5 runs (18 atoms, 500 k-points, spin-polarised): from 26 s (bands at 44 k-points) to 64 s (bands at 320 k-points) on 16 vCPUs (AMD EPYC), summing to 3.5 min.", "BoltzTraP2, band interpolation and Boltzmann transport, 3 runs (18 atoms, 16 bands): from 4 s (44 irreducible k-points) to 6 s (280 irreducible k-points) on 4 vCPUs (AMD EPYC), summing to 15 s.", "Together these used 56 vCPU-minutes."]}}